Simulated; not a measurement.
{"formula": "C14H18ClCuN4S2", "space_group": "P-1", "property": "relaxed structure and formation energy", "method": {"name": "r²SCAN+rVV10", "program": "dft", "known_error": "On molecular and organic crystals with hydrogen in our tests, none with a Hubbard U, it put 14 formation energies 0.1 eV per atom below their measured enthalpies, and made volumes 5% too small, on average. Its competing phases and elements may have used any of our builds. Put on one zero, their energies agreed within 0.13 meV per atom in nine of ten, but about one magnetic run in fifty ended in another state."}, "notes": ["DFT took every step of the relaxation. No distortion of lower symmetry was looked for, except any that an order of spins or orbitals brings, so the crystal may be unstable against one.", "The hull is built from a list of measured and predicted phases of these elements, in the same method. Most of those were relaxed by a learned potential and then loosely by DFT, which in a few left the potential's cell as it was.", "In our tests the cohesive energies of 22 transition metals missed by 0.4 eV per atom on average, and a compound carries its elements' errors in proportion.", "The formation energy leaves out zero-point energy, which matters with so much hydrogen, and in our tests those of compounds rich in N–H bonds lay 0.06 to 0.19 eV per atom below their measured enthalpies.", "The cohesive energy is relative to free atoms, and not to free molecules.", "An organic compound can lie far above the hull and still keep, since its bonds change only over high barriers.", "The groups are judged by their atoms' distances, and leave out bonds to metals.", "A label such as N1 counts that element's sites, in the structure's order.", "Our list of phases has no other structure of this formula, so none was compared.", "r²SCAN binds monovalent Cu in halides too weakly against divalent Cu and the metal, by 0.3 to 0.5 eV for each Cu atom in our tests against measurement. So it makes the real CuCl, CuBr and CuI unstable, and halides with less Cu too stable.", "r²SCAN+rVV10 puts Cu's and Ag's filled d levels too high, so such a compound's gap is typically 0.6 to 1.1 eV too narrow, and can close."], "caution": "Some of these results are doubtful; see the notes after them.", "structure": {"cell": {"a": 8.749, "b": 9.33, "c": 11.205, "alpha": 68.23, "beta": 77.7, "gamma": 78.38}, "sites": [["N", "2i", 0.0018, 0.1266, 0.1173], ["N", "2i", 0.1586, 0.3522, 0.796], ["N", "2i", 0.3543, 0.2773, -0.0047], ["N", "2i", 0.4674, 0.0974, 0.6688], ["H", "2i", 0.0484, 0.7574, 0.3671], ["H", "2i", 0.092, 0.8706, 0.925], ["H", "2i", 0.0679, 0.1501, 0.8332], ["H", "2i", 0.1296, 0.678, 0.5369], ["H", "2i", 0.1124, 0.1054, 0.0702], ["H", "2i", 0.1569, 0.5241, -0.0452], ["H", "2i", 0.1263, 0.2115, 0.3097], ["H", "2i", 0.1127, 1.0144, 0.3991], ["H", "2i", 0.2397, 0.5647, 0.7383], ["H", "2i", 0.1146, 0.4806, 0.1255], ["H", "2i", 0.2297, 0.0702, 0.2418], ["H", "2i", 0.2526, 0.609, 1.0326], ["H", "2i", 0.2832, 0.2975, 0.9262], ["H", "2i", 0.3731, 0.1073, 0.5109], ["H", "2i", 0.4453, 0.1883, 0.0061], ["H", "2i", 0.3896, 0.3812, 0.3915], ["H", "2i", 0.4005, 0.6086, 0.2964], ["H", "2i", 0.4331, 0.8821, 0.1874], ["Cu", "2i", 0.394, 0.8889, 0.7781], ["C", "2i", -0.0214, 0.1137, 0.2409], ["C", "2i", 0.0131, 0.3202, 0.6512], ["C", "2i", 0.0304, 0.4702, 0.5626], ["C", "2i", 0.0782, 0.267, 0.7649], ["C", "2i", 0.1107, 0.5602, 0.5978], ["C", "2i", 0.173, 0.4964, 0.7129], ["C", "2i", 0.1204, 0.0999, 0.3009], ["C", "2i", 0.2079, 0.5039, 0.0412], ["C", "2i", 0.3371, 0.3694, 0.0632], ["C", "2i", 0.4227, 0.1737, 0.5512], ["C", "2i", 0.4328, 0.3295, 0.4838], ["C", "2i", 0.4509, 0.6648, 0.3452], ["C", "2i", 0.4962, 0.4164, 0.5347], ["C", "2i", 0.5311, 0.1796, 0.7176], ["S", "2i", 0.2028, 0.8834, 0.6704], ["S", "2i", 0.449, 0.3387, 0.1782], ["Cl", "2i", 0.2944, 0.9334, 0.9819]], "relaxed_in": "r²SCAN+rVV10", "before_relaxation": {"source": "a measured one from the Crystallography Open Database", "space_group": "P-1", "cell": {"a": 8.861, "b": 9.662, "c": 11.751, "alpha": 66.42, "beta": 82.85, "gamma": 78.32}, "sites": [["N", "2i", 0.0114, 0.0828, 0.1314], ["N", "2i", 0.1381, 0.393, 0.799], ["N", "2i", 0.3517, 0.2864, 0.004], ["N", "2i", 0.4469, 0.1151, 0.6772], ["H", "2i", 0.0164, 0.7347, 0.361], ["H", "2i", 0.0704, 0.9065, 0.9059], ["H", "2i", 0.0772, 0.2024, 0.8274], ["H", "2i", 0.0924, 0.6768, 0.5379], ["H", "2i", 0.1004, 0.0776, 0.0933], ["H", "2i", 0.1274, 0.4835, 0.0347], ["H", "2i", 0.1491, 0.146, 0.3196], ["H", "2i", 0.153, 0.9684, 0.3818], ["H", "2i", 0.1849, 0.5986, 0.7295], ["H", "2i", 0.2151, 0.5423, 0.1099], ["H", "2i", 0.233, 0.0412, 0.2498], ["H", "2i", 0.2539, 0.5854, 0.9672], ["H", "2i", 0.2883, 0.3155, 0.9459], ["H", "2i", 0.3894, 0.1278, 0.5183], ["H", "2i", 0.4193, 0.2047, 0.0173], ["H", "2i", 0.4195, 0.3737, 0.401], ["H", "2i", 0.4422, 0.6019, 0.2977], ["H", "2i", 0.4826, 0.8467, 0.1894], ["Cu", "2i", 0.3718, 0.9064, 0.7851], ["C", "2i", 0.0003, 0.0744, 0.2459], ["C", "2i", 0.0241, 0.3376, 0.6541], ["C", "2i", 0.027, 0.4789, 0.5628], ["C", "2i", 0.0806, 0.3007, 0.7681], ["C", "2i", 0.088, 0.5775, 0.595], ["C", "2i", 0.1423, 0.5297, 0.7113], ["C", "2i", 0.1469, 0.0558, 0.3045], ["C", "2i", 0.2245, 0.5069, 0.0433], ["C", "2i", 0.3453, 0.3656, 0.0715], ["C", "2i", 0.4218, 0.1837, 0.5565], ["C", "2i", 0.4407, 0.3317, 0.4848], ["C", "2i", 0.4786, 0.6535, 0.3378], ["C", "2i", 0.4912, 0.4187, 0.5368], ["C", "2i", 0.4972, 0.1984, 0.7266], ["S", "2i", 0.1684, 0.9171, 0.6743], ["S", "2i", 0.464, 0.3169, 0.1871], ["Cl", "2i", 0.2986, 0.9358, 0.9807]]}}, "values": {"formation_energy_eV_per_atom": -0.117, "energy_above_hull_meV_per_atom": 169, "cohesive_energy_eV_per_atom": 4.64, "band_gap_eV": 1.19, "gap_is_direct": false, "least_direct_gap_eV": 1.21, "density_g_per_cm3": 1.64, "volume_Å3_per_atom": 10.28, "magnetic_order": "none", "covalent_groups_of_non_metals_per_formula_unit": {"C2H5NS": 2, "C10H8N2": 1}, "dimensions_of_bonding": 0, "is_polar": false, "nearest_neighbours_Å": {"N–H": 1.02, "H–C": 1.08, "N–C": 1.31, "C–C": 1.38, "C–S": 1.68, "N–Cu": 2.02, "H–Cl": 2.25}, "neighbours": {"N1 and N3": "2 H at 1.02 to 1.03 Å (118 to 119° apart) and 1 C at 1.31 to 1.32 Å", "N2": "2 C at 1.34 Å (117° apart)", "N4": "2 C at 1.34 and 1.35 Å (116° apart) and 1 Cu at 2.02 Å", "H1, H3, H4, H6, H7, H8, H9, H10, H11, H12, H14, H16, H17 and H18": "1 C at 1.08 to 1.09 Å", "H2": "1 N at 1.02 Å, facing 1 Cl at 2.25 Å (N–H···Cl 164°)", "H5 and H15": "1 N at 1.02 Å, facing 1 Cl at 2.34 to 2.36 Å (N–H···Cl 147 to 157°)", "H13": "1 N at 1.03 Å, facing 1 N at 1.87 Å (N–H···N 175°)", "Cu": "1 N at 2.02 Å, 2 S at 2.23 and 2.28 Å and 1 Cl at 2.42 Å [CuNS₂Cl tetrahedron, angles 100 to 125°]", "C1 and C9": "1 N at 1.31 to 1.32 Å, 1 C at 1.49 Å (N–C–C 117 to 118°) and 1 S at 1.68 to 1.69 Å", "C2, C5, C11 and C12": "1 H at 1.08 Å and 2 C at 1.38 to 1.40 Å (C–C–C 120°)", "C3 and C13": "3 C at 1.40 to 1.48 Å", "C4, C6, C10 and C14": "1 H at 1.08 to 1.09 Å, 1 N at 1.34 to 1.35 Å and 1 C at 1.38 to 1.39 Å (N–C–C 123 to 124°)", "C7 and C8": "3 H at 1.09 Å and 1 C at 1.49 Å", "S1 and S2": "1 C at 1.68 to 1.69 Å and 1 Cu at 2.23 to 2.28 Å (C–S–Cu 113°)", "Cl": "1 H at 2.25 Å (bonded to another atom) and 1 Cu at 2.42 Å"}, "lowest_mixture_of_other_formulas": [{"formula": "(NH4)2S", "space_group": "Fm-3m", "share_of_atoms": 0.367, "formation_energy_eV_per_atom": -0.377, "structure_is_from": "OQMD"}, {"formula": "C", "share_of_atoms": 0.335}, {"formula": "NH4Cl", "space_group": "P-43m", "share_of_atoms": 0.15, "formation_energy_eV_per_atom": -0.706, "structure_is_from": "the Materials Project"}, {"formula": "CH4", "space_group": "I-43m", "share_of_atoms": 0.073, "formation_energy_eV_per_atom": -0.258, "structure_is_from": "the Materials Project"}, {"formula": "Cu3S2", "space_group": "P-42_1m", "share_of_atoms": 0.042, "formation_energy_eV_per_atom": -0.267, "structure_is_by_analogy": true}, {"formula": "NH3", "space_group": "P2_13", "share_of_atoms": 0.033, "formation_energy_eV_per_atom": -0.365, "structure_is_from": "the Materials Project"}], "energy_above_that_mixture_meV_per_atom": 169}, "measured": ["The calculation began from the structure of COD 7224003 (Troyano et al., CrystEngComm, 2016, doi:10.1039/C5CE02264A)."], "notes_on_the_results": {"notes": ["The crystal's relaxation moved far from the starting structure.", "Its volume ends 9% smaller than in the measured structure from which it began. The calculation leaves out thermal and zero-point expansion.", "The strongest bonds, judged by their lengths, form separate Cu₂C₁₈N₆H₂₈S₄Cl₂ and C₁₀H₈N₂ groups, and the shortest contact between those is N–H at 1.87 Å. Between atoms other than H it is N–N at 2.90 Å.", "Started from a learned potential's guess instead, DFT ends with 18 of the 80 atoms over 0.15 Å from the places that are given, by up to 1.55 Å for H, in a cell that is strained by up to 3%. That is 11 meV lower for all 80 atoms together.", "The formation energy is relative to N₂ molecules, H₂ molecules, fcc Cu, graphite, orthorhombic S₈ and Cl₂ molecules.", "No moments survive from a start with parallel spins.", "The band gap is indirect, from the zone-boundary point k = (0.5, 0, 0.5) to the zone-boundary point k = (0, 0.5, 0). The least direct gap lies at the zone-boundary point k = (0, 0.5, 0.5). Here k is in the reciprocal axes of the conventional cell."]}, "run_times": {"relaxation_and_ground_state": ["The learned potential PET-MAD, first guess at the structure, which DFT may not use (80 atoms): 70 s on 4 vCPUs (AMD EPYC).", "r²SCAN+rVV10 single point, 2 runs (80 atoms, 12 k-points, spin-polarised): 21 to 23 s each on 16 vCPUs (Intel Xeon).", "r²SCAN+rVV10 relaxation, 7 runs (80 atoms): from 11 s (12 k-points, 2 steps) to 3.3 min (12 k-points, 20 steps) on 16 vCPUs (Intel Xeon), summing to 7.3 min.", "r²SCAN+rVV10 single point with band energies, 2 runs (80 atoms, 12 k-points): 49 s (bands at 59 k-points) and 57 s (bands at 68 k-points) on 16 vCPUs (Intel Xeon).", "Together these used 2.7 vCPU-hours."]}}